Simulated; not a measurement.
{"formula": "Ca2MgNi2", "space_group": "Immm", "property": "surface energy and work function", "of": {"face": "(1 0 1)", "terminations": ["Mg, with Ca at 0.76 Å beneath it as cut", "Ca, with 2 Ni at 1.12 Å beneath it as cut"]}, "method": {"name": "r²SCAN on a slab", "program": "dft", "known_error": "In our r²SCAN tests, work functions were 0.2 eV too low on average and up to 0.7 (37 faces of 16 crystals), and five elements' mean surface energies within 21% of measurement; compounds' are untested."}, "notes": ["The slab has no spin, so any moment that Ni would take up at the face is left out.", "The surface stress is rough: in our test on one face of a metal, it went from 0.8 to 1.9 N/m with the mesh and the thickness.", "The cut breaks 14.4 Ca–Mg (3.34 to 3.37 Å), 14.4 Ca–Ni (2.99 Å), 10.8 Ca–Ca (3.58 to 3.61 Å) and 7.2 Mg–Ni (2.66 Å) bonds per nm², for the two new faces together.", "The slab's two sides differ, so its energy and stress are their means, and any pair of numbers is in the order of the terminations.", "The slab is bare and stoichiometric. A learned potential (PET-OMat) chose its cut and starting positions, from which r²SCAN relaxed it, with its middle held. A reconstruction may have been missed, and no other thickness was tried."], "caution": "Some of these results are doubtful; see the notes after them.", "structure": {"cell": {"a": 4.168, "b": 5.65, "c": 8.873}, "sites": [["Ca", "4i", 0, 0, 0.2982], ["Mg", "2b", 0, 0.5, 0.5], ["Ni", "4g", 0, 0.2927, 0]], "relaxed_in": "r²SCAN", "starting_structure": "a calculated one from the Open Quantum Materials Database", "slab": {"atoms": 20, "thickness_A": 15.1, "surface_cell": {"a": 5.65, "b": 5.66, "gamma": 120.0}}}, "values": {"mean_surface_energy_J_per_m2": 1.04, "work_function_eV": [3.23, 2.44], "mean_tensile_surface_stress_averaged_over_directions_N_per_m": 1.3, "outer_atoms_move_out_from_slab_middle_A": [{"Mg": -0.15}, {"Ca": -0.03}]}, "ground_state": {"method": "r²SCAN", "program": "dft", "energy_above_hull_meV_per_atom": 39, "magnetic_order": "none"}, "notes_on_the_results": {"notes": ["Another cut of this face, which the learned potential puts about as low or lower, wasn't calculated to the end or failed a check."]}, "run_times": {"this_property": ["The learned potential PET-OMat, first guess at the structure, which DFT may not use (5 atoms): 10 s on 4 vCPUs (AMD EPYC).", "The learned potential PET-OMat, screening and relaxations of candidate slabs, 3 runs (at most 112 atoms): from 55 s (1 face) to 2.9 min (13 faces) on 16 vCPUs (Intel Xeon), summing to 4.9 min.", "r²SCAN relaxation in a fixed cell, 5 runs (cell with vacuum): from 16 s (20 atoms, 63 k-points, 3 steps) to 2.4 min (40 atoms, 28 k-points, 5 steps) on 16 vCPUs, summing to 4.7 min.", "r²SCAN single point, 8 runs: from 26 s (15 atoms, 169 k-points, cell with vacuum) to 1.8 min (40 atoms, 60 k-points, cell with vacuum) on 16 vCPUs, summing to 7.0 min.", "r²SCAN single point, 2 runs (5 atoms): 22 s (1,800 k-points) and 44 s (1,950 k-points) on 4 vCPUs (AMD EPYC).", "Together these used 4.5 vCPU-hours.", "These runs were for 5 cuts of its faces together."]}}